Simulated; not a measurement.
{"formula": "Au8In2Ge", "space_group": "Immm", "property": "Mössbauer parameters", "of": {"nucleus": "197Au"}, "method": {"name": "r²SCAN", "program": "dft", "known_error": "Those of linear gold(I) were 11 to 38% too small, and those of square-planar gold(III) up to 1.9 mm/s off, most of all where the measured one is near zero."}, "notes": ["Spin–orbit coupling is left out, which can move the gradients at and beside Au and In. In our tests it moved some heavy elements' by next to nothing, and Bi's in Bi₂Se₃ by over half."], "structure": {"cell": {"a": 4.034, "b": 8.769, "c": 11.864}, "sites": [["Au", "4g", 0, 0.2471, 0], ["Au", "4i", 0, 0, 0.1674], ["Au", "8l", 0, 0.2363, 0.3348], ["In", "4j", 0.5, 0, 0.3534], ["Ge", "2b", 0, 0.5, 0.5]], "relaxed_in": "r²SCAN", "starting_structure": "a calculated one from the Alexandria database"}, "values": {"sites": {"Au1": {"isomer_shift_mm_per_s": null, "quadrupole_splitting_mm_per_s": 0.79, "Vzz_1e21_V_per_m2": 6.84, "asymmetry": 0.74, "Vzz_axis": "along b"}, "Au2": {"isomer_shift_mm_per_s": null, "quadrupole_splitting_mm_per_s": 1.28, "Vzz_1e21_V_per_m2": 11.0, "asymmetry": 0.76, "Vzz_axis": "along a"}, "Au3": {"isomer_shift_mm_per_s": null, "quadrupole_splitting_mm_per_s": 1.04, "Vzz_1e21_V_per_m2": 9.76, "asymmetry": 0.17, "Vzz_axis": "at 77° to its shortest bond (to Au)"}}}, "ground_state": {"method": "r²SCAN", "program": "dft", "energy_above_hull_meV_per_atom": 59, "magnetic_order": "none"}, "notes_on_the_results": {"notes": ["The parameters are for atoms at rest. Velocities are for the γ ray of 77.3 keV. The splitting has the sign of eQVzz, for the ground level's tabulated quadrupole moment Q of +547 mb (Stone, IAEA, INDC(NDS)-0833, 2021). A site's number counts its element's sites in the structure's order.", "At Au1 the isomer shift comes out as +1.09 mm/s.", "At Au2 the isomer shift comes out as +0.26 mm/s.", "At Au3 the isomer shift comes out as +0.76 mm/s.", "By Löwdin's projections in the DFT code, Au1's d orbitals hold 9.69 electrons, and dxy + dx²−y² − (dxz + dyz)/2 − dz² is +0.02, with z along the axis of Vzz; Au2's d orbitals hold 9.71 electrons, and dxy + dx²−y² − (dxz + dyz)/2 − dz² is +0.01, with z along the axis of Vzz; Au3's d orbitals hold 9.72 electrons, and dxy + dx²−y² − (dxz + dyz)/2 − dz² is −0.01, with z along the axis of Vzz. These counts move charge from anions to cations, so they compare only between sites with like neighbours, and to about 0.03 electron. A positive imbalance makes Vzz more positive, but uneven p orbitals, which aren't counted, often outweigh it.", "The isomer shift is against a source in Pt, from the density at the nucleus by a straight line that is fitted to the measured shifts of 12 sites. It misses those by nearly a fifth of their range, so the shift isn't given as a value."]}, "run_times": {"this_property": ["r²SCAN single point with electric field gradients (11 atoms, 1,080 k-points): 3.4 min on 4 vCPUs (Intel Xeon).", "r²SCAN single point with electric field gradients on a coarser k-mesh as a check (11 atoms, 432 k-points): 17 s on 4 vCPUs (AMD EPYC).", "r²SCAN single point (11 atoms, 384 k-points): 61 s on 4 vCPUs (Intel Xeon).", "Together these used 19 vCPU-minutes."]}}